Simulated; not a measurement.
{"formula": "In2SbTe", "space_group": "P4/mmm", "property": "Bader charges", "method": {"name": "r²SCAN+rVV10, with Bader's analysis of the density", "program": "our DFT code", "known_error": "In our tests on over 100 crystals, our DFT code's and VASP's mean charges of an element differed by 0.01 e in the median, and by about 0.3 e at most, in perchlorates, where our DFT code's match a calculation with all the electrons."}, "notes": ["Sites are numbered by element in the order of the structure's list, and are given only where an element's atoms differ by 0.05 e or more.", "A Bader charge is not an oxidation state: in a salt it's usually smaller, and in an alloy it also counts how the atoms share the space.", "Our own script averages the atoms' charges, and gives any maximum of the density on a bond between two like atoms of a non-metal or metalloid to those atoms.", "Electrons between the atoms, as in an electride, count as an atom's unless the density has a maximum there.", "The values leave out spin–orbit coupling."], "values": {"mean_charges_e": {"In": 0.61, "Sb": -0.53, "Te": -0.69}, "charges_of_unlike_sites_e": {"In1": 0.66, "In2": 0.57}, "mean_basin_volumes_Å3": {"In": 22.6, "Sb": 33.9, "Te": 35.0}}, "structure": {"cell": {"a": 4.324, "c": 6.1}, "sites": [["In", "1a", 0, 0, 0], ["In", "1d", 0.5, 0.5, 0.5], ["Sb", "1b", 0, 0, 0.5], ["Te", "1c", 0.5, 0.5, 0]], "relaxed_in": "r²SCAN+rVV10", "starting_structure": "a calculated one from the Alexandria database"}, "ground_state": {"method": "r²SCAN+rVV10", "program": "our DFT code", "energy_above_hull_meV_per_atom": 67, "magnetic_order": "none"}, "run_times": {"this_property": ["Our DFT code, r²SCAN+rVV10 single point with Bader charges (4 atoms, 1,792 k-points): 17 s on 4 vCPUs (AMD EPYC)."]}}